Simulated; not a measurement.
{"formula": "Pt4CuAl3", "space_group": "I4/mmm", "property": "orbital make-up of the electronic states", "method": {"name": "r²SCAN, with Löwdin's projections of the states", "program": "our DFT code", "known_error": "In our tests on 61 crystals, our DFT code and VASP agreed within 0.05 eV on a centre and 1 point on a share nine times in ten, but another choice of orbitals often changes a share by 10 to 60% of itself, and typically moves a centre by 0.1 eV, or by 0.3 for an early metal's d and 0.7 for a metal's p."}, "notes": ["Our DFT code projects the states on free atoms' orbitals, made orthogonal by Löwdin's method, and our own script averages over energy, so counts and shares are approximate.", "A shell's centre is the mean energy of the middle 80% of its filled states, over all its element's atoms, and its marks are the means around their 10% and 90% points. Its count includes its share of the bonds, so a formally empty shell has one too.", "Energies are from the Fermi level, and states are counted down to −12 eV, or −17 for Al 3p. A shell may have gaps between its marks, so its centre is a mean and needn't be a level. Weight in a distant band can pull a mark far out, and the centre too.", "Densities of states are of both spins, and are converged to about 5%, except beside narrow peaks and in dips. Those at the Fermi level are averaged over about 0.1 eV, so beside a steep edge they take in its tail.", "The rest of the states lies in shells that aren't named, such as most elements' outer s, or in no orbital, as between the atoms. Most metals' empty p shells aren't projected on, so their neighbours' counts and shares take in part of that weight.", "These states are calculated without spin–orbit coupling, which would split Pt 5d."], "structure": {"cell": {"a": 3.985, "c": 14.152}, "sites": [["Pt", "8g", 0, 0.5, 0.1284], ["Cu", "2a", 0, 0, 0], ["Al", "2b", 0, 0, 0.5], ["Al", "4e", 0, 0, 0.2471]], "relaxed_in": "r²SCAN", "starting_structure": "a calculated one from the Alexandria database"}, "values": {"filled_shells": {"Pt 5d": {"electrons_per_atom": 9.1, "centre_eV": -4.41, "lower_mark_eV": -6.8, "upper_mark_eV": -2.2}, "Cu 3d": {"electrons_per_atom": 9.8, "centre_eV": -2.9, "lower_mark_eV": -4.8, "upper_mark_eV": -1.8}, "Al 3p": {"electrons_per_atom": 2.2, "centre_eV": -5.28, "lower_mark_eV": -9.1, "upper_mark_eV": -1.2}}, "states_at_the_fermi_level_per_eV_per_atom": 0.19, "mean_states_per_eV_per_atom_in_ranges_from_the_fermi_level": {"−1.5 to 0 eV": 0.26, "−0.3 to 0 eV": 0.2, "0 to 0.3 eV": 0.2, "0 to 1.5 eV": 0.32}, "shares_at_the_fermi_level_percent": {"Pt 5d": 41, "Al 3p": 35, "Cu 3d": 4, "the rest": 20}, "states_at_the_fermi_level_per_eV_per_atom_of_its_element": {"Pt 5d": 0.15, "Cu 3d": 0.066, "Al 3p": 0.17}}, "ground_state": {"method": "r²SCAN", "program": "our DFT code", "energy_above_hull_meV_per_atom": 31, "magnetic_order": "none"}, "notes_on_the_results": {"notes": ["Within 1.5 eV of the Fermi level the density of states, per eV and atom and averaged over about 0.1 eV, is highest (0.50) at +0.60 eV. It stays above half of that from +0.28 to +1.48 eV. Within 1.5 eV of the Fermi level it is lowest (0.19) at the Fermi level."]}, "run_times": {"this_property": ["Our DFT code, r²SCAN single point with density of states (8 atoms, 9×9×9 k-mesh, 17×17×17 k-mesh for the density of states): 15 s on 16 vCPUs (AMD EPYC)."]}}